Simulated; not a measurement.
{"formula": "Ba4Cu3Ge20", "space_group": "Pm-3n", "property": "sound speeds, the Debye temperature, and rough estimates of the thermal conductivity", "method": {"name": "Christoffel's equation for sound, starting from the crystal as relaxed in PBE", "program": "dft", "run_in": "PBE", "by_quantity": ["Debye temperature, longitudinal speed of sound, transverse speed of sound: PBE, from the elastic constants"], "in_general": "The elastic constants, from strained cells in the ground state's own method, give the speeds and the Debye temperature. Cahill's model gives the conductivity of a glass, and Slack's formula a rough one for the crystal, with no scattering calculated and the anharmonicity guessed from Poisson's ratio. In our test on 51 measured crystals, with r²SCAN's elastic constants, Slack's was typically off by a factor of 2.6, either way. The ground state's own program gives the stresses. Our own scripts fit the elastic constants to them, and apply the published formulas."}, "caution": "Some of these results are doubtful; see the notes after them.", "structure": {"cell": {"a": 10.804}, "sites": [["Ba", "2a", 0, 0, 0], ["Ba", "6c", 0.25, 0, 0.5], ["Cu", "6d", 0.25, 0.5, 0], ["Ge", "16i", 0.183, 0.183, 0.183], ["Ge", "24k", 0, 0.1194, 0.3173]], "relaxed_in": "PBE", "starting_structure": "a measured one from the Crystallography Open Database"}, "values": {"longitudinal_sound_speed_of_a_polycrystal_in_km/s": 3.94, "shear_sound_speed_of_a_polycrystal_in_km/s": 2.08, "Debye_mean_of_the_sound_speeds_in_km/s": 2.32, "highest_sound_speed_in_any_direction_in_km/s": 4.09, "lowest_sound_speed_in_any_direction_in_km/s": 1.8, "acoustic_impedance_of_a_polycrystal_in_MRayl": 22.7, "Debye_temperature_from_the_elastic_constants_in_K": 241, "least_lattice_thermal_conductivity_at_300_K_by_Cahill's_model_in_W/(m_K)": 0.53, "lattice_thermal_conductivity_at_300_K_by_Slack's_formula_in_W/(m_K)": null}, "notes_on_the_results": {"notes": ["Sound, from the elastic constants by the DFT code's PBE: in a polycrystal 3.94 km/s lengthwise and 2.08 in shear, from a bulk modulus of 56.2 GPa, a shear modulus of 25.0 GPa and a density of 5.77 g/cm³. Its acoustic impedance is 22.7 MRayl.", "The three waves' speeds in km/s are 3.75, 2.29 and 2.29 along a. Over all directions they range from 1.80 to 4.09.", "Debye temperature: 241 K, from a mean speed of 2.32 km/s, which is over the single crystal's directions and weights the slowest waves most.", "Cahill's model gives 0.53 W/(m K) at 300 K for the conductivity that its lattice would have as a glass, which is roughly the least that it could have.", "In PBE it is a metal, whose electrons carry and scatter heat, so Slack's estimate is left out.", "A strain moves atoms by up to 0.13 Å, so a constant may depend on the strain's size."]}, "run_times": {"this_calculation": ["PBE relaxation in a fixed cell for the elastic constants, 7 runs (54 atoms, 7×7×7 k-mesh): from 4.0 min (2 steps) to 3.6 h (9 steps) on 16 vCPUs, summing to 6.8 h.", "PBE single point for the elastic constants (54 atoms, 7×7×7 k-mesh): 1.9 min on 16 vCPUs (Intel Xeon).", "Together these used 110 vCPU-hours."]}}